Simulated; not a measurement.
{"formula": "BaPd(PO4)2", "space_group": "C2/m", "property": "point defect", "of": {"defect": "Ce on Pd's site"}, "method": {"name": "r²SCAN supercell at one k-point, searched from several starting structures in PBEsol, corrected for its size, and set against HSE06's band edges", "program": "VASP 6.6.1, with our DFT code for the band edges and the permittivity, and pydefect 0.10.1 for the correction", "known_error": "Levels of a 4f shell weren't checked against measurement, but in r²SCAN Eu's lay 1.1 and 2.9 eV nearer the valence band, in two crystals, than an empirical model of spectra puts them; formation energies were 0.5 eV off for Schottky and Frenkel pairs, nearly all in halides, and a like calculation of neutral oxygen vacancies was 0.8 eV off."}, "notes": ["Charges from +2 to −2 were calculated, in a supercell of 96 atoms whose images lie 10.6 Å apart. There, at one mean-value k-point, away from Γ, VASP relaxed 15 defect structures with PBEsol, and then, with r²SCAN, the best at each charge that the defect held. A relaxation stops, often at its first step in the second functional, once it is predicted to gain under 4 meV more in the first or 8 meV in the second, and that gain is counted. One that runs out of steps may have up to 50 meV left. The size correction (after Kumagai and Oba) uses a static permittivity of 7.2 to 12.8 by axis.", "An electron that might trap itself beside it wasn't sought. Only the nearest neighbours are listed, so longer bonds may be left out.", "The remaining notes are on the crystal's structure and ground state.", "In our tests on compounds of Rh, Ir, Pd, Pt or Au with oxygen or a halogen, the gap in r²SCAN was typically 30 to 50% narrower than HSE06's, which may itself be too wide."], "caution": "Some of these results are doubtful; see the notes after them.", "structure": {"cell": {"a": 7.972, "b": 5.216, "c": 7.779, "beta": 95.59}, "sites": [["Ba", "2a", 0, 0, 0], ["Pd", "2c", 0, 0, 0.5], ["P", "4i", 0.3747, 0, 0.6963], ["O", "4i", 0.2471, 0, 0.5371], ["O", "4i", 0.3152, 0, 0.8753], ["O", "8j", 0.0098, 0.2577, 0.3118]], "relaxed_in": "r²SCAN", "starting_structure": "a calculated one from the Open Quantum Materials Database"}, "values": {"stable_charges": null, "transition_levels": null, "formation_energy_with_fermi_level_at_valence_band_top_eV": null, "formation_energy_with_fermi_level_in_mid_gap_eV": null}, "ground_state": {"method": "r²SCAN", "program": "our DFT code", "energy_above_hull_meV_per_atom": 2, "magnetic_order": "none"}, "notes_on_the_results": {"notes": ["The band edges are HSE06's, by our DFT code, 2.6 eV apart. Aligned by the mean electrostatic potential, HSE06's valence-band top lies 1.03 eV below r²SCAN's, and its conduction-band bottom 0.32 eV above r²SCAN's, whose gap is 1.25 eV with the supercell's settings. Unless it is said below, a deep level stays put while those edges move, so its depth changes by that edge's shift.", "The defect's levels aren't settled, since at a charge of −1 a run didn't finish or didn't settle.", "The study goes on without counting those runs of the defect, so none of the numbers below is settled. That leaves no calculated state at a charge of −1, though one there may be stable. It may lie far lower, so any formation energy below may be far too high, and any charge beyond those that were calculated is a guess. As the Fermi level rises through the gap, the defect's charge goes from +1 to 0. (+1/0) lies 0.25 eV above the valence-band top and 2.35 eV below the conduction-band bottom: its hole traps itself on a pair of O that were 2.70 Å apart. That comes from the closed shell's own orbital, counted from the band edge, which avoids the self-interaction that spreads such a carrier. This level moves with that edge, so HSE06's shift is no part of its depth. In our tests a carrier that spreads this far over its neighbours came out 0.2 to 0.3 eV too deep in a cell of the usual size. This study doesn't try the perfect crystal, which may trap a hole as deeply by itself.", "At a charge of 0, it has 6 O at 2.14 to 2.25 Å, where Pd had 6 O at 1.96 to 1.99 Å. At a charge of +1 the defect has the trapped hole. It is shared by two O, which close from 2.70 to 2.50 Å and hold 33% and 18% of its orbital.", "Formation energy, not settled: 1.31 eV with the Fermi level in mid-gap (1.06 eV at the valence-band top and 1.31 eV at the conduction-band bottom), with chemical potentials, counted from the elements at 0 K, of −12.16 eV for Ce and −1.33 eV for Pd, in equilibrium with solid BaPdP₂O₇ from the Materials Project and solid BaCe(PO₄)₂ (structure by analogy). By these energies the crystal can't form from O₂ at 1000 K and 1 bar (−1.10 eV for O), so the growth that needs the least of that gas is taken, whether or not it is the best.", "At a charge of +1 the defect can capture an electron from the conduction-band bottom, which frees 2.35 eV. Its luminescence isn't settled, since its levels aren't, so these numbers are only for information. The atoms then move, by 4.1 amu^½ Å in mass-weighted distance, and give 0.48 eV to phonons, so the emission peaks at 1.87 eV. Of that relaxation, 0.19 eV is the correction for the cell's size, mostly for the ions' polarisation beyond it. The motion and its forces are only those within the cell. By the forces that set off that motion, the phonons' mean energy is 93 meV, and so the Huang–Rhys factor is 5.2. That makes the band 0.50 eV wide at half its height in the cold, and 0.51 eV at 300 K. The two states' parabolas cross 1.8 eV up, which is the classical barrier to capture without light. Any error in HSE06's gap passes into these energies.", "At a charge of −1 at least one starting structure didn't settle, or rearranged the whole cell, and is left out. Where Ce has a partly filled d or f shell, its levels are less sure, since r²SCAN misplaces such a shell. Spin–orbit coupling is left out, though it is strong in the f shell of Ce."]}, "run_times": {"this_property": ["Our DFT code, r²SCAN single point (12 atoms, 64 k-points): 9 s on 4 vCPUs (Intel Xeon).", "Our DFT code, HSE06 single point with band energies (12 atoms, 108 k-points, bands at 9 k-points): 4.3 min on 16 vCPUs (Intel Xeon).", "Our DFT code, r²SCAN single point with band energies (12 atoms, 108 k-points, bands at 4 k-points): 15 s on 4 vCPUs (Intel Xeon).", "Our DFT code, r²SCAN DFPT Γ-point phonons, permittivity and Born charges with their ground state (12 atoms, 96 k-points, further k-points of its own for the field's response): 31 s on 16 vCPUs (Intel Xeon).", "pydefect, finite-size charge corrections, 18 runs: 2 to 8 s each on 4 vCPUs, summing to 65 s.", "Its runs, timed or not, include those on the perfect crystal, and any on an element, but not those behind its hull of competing phases."]}}